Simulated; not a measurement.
{"formula": "Tl2SiSe2S", "space_group": "C2/m", "property": "effective masses", "method": {"name": "r²SCAN+rVV10 without spin–orbit coupling or phonons, as the bare bands' conductivity masses, averaged over each edge's carriers at 300 K", "program": "The DFT code and BoltzTraP2 26.3.1", "known_error": "Without spin–orbit coupling, masses in compounds of Tl, Pb, Bi, Po or At can be far off, and in our tests on two lead chalcogenides were about four times the measured ones or more."}, "notes": ["A carrier's mass is the harmonic mean over directions.", "The distance to the next band is the least at one k-point, among the states within 0.1 eV of the edge.", "Spin–orbit coupling on its heavy atoms can change the masses markedly.", "Coordinates of k are in the reciprocal axes of the conventional cell.", "The remaining notes are on the crystal's structure and ground state.", "The gap in r²SCAN+rVV10 is typically 20 to 30% too narrow, by our tests.", "With spin–orbit coupling a gap in r²SCAN+rVV10 is usually too narrow, so it needn't be nearer the real one than the gap without."], "values": {"electron_mass_mₑ": 0.62, "electron_masses_by_direction_mₑ": {"at 2° from c": 0.45, "at 2° from the normal to the bc plane": 0.64, "along b": 0.96}, "electron_density_of_states_mass_mₑ": 2.1, "effective_density_of_conduction_states_at_300_K_per_cm3": 7.8e+19, "conduction_bottom_at": "near k = (0.03, 0.55, 0)", "distance_to_the_next_conduction_band_eV": 0.21, "hole_mass_mₑ": 0.68, "hole_masses_by_direction_mₑ": {"along b": 0.31, "at 5° from c": 1.2, "at 5° from the normal to the bc plane": 2.6}, "hole_density_of_states_mass_mₑ": 2.1, "effective_density_of_valence_states_at_300_K_per_cm3": 7.5e+19, "valence_top_at": "near k = (0.03, 0.55, 0)", "distance_to_the_next_valence_band_eV": 0.02}, "structure": {"cell": {"a": 12.594, "b": 6.688, "c": 9.357, "beta": 122.17}, "sites": [["Tl", "4i", 0.1119, 0, 0.3907], ["Tl", "4i", 0.2906, 0, 0.1683], ["Si", "4i", 0.3932, 0, 0.8279], ["Se", "4i", 0.1947, 0, 0.7661], ["Se", "4i", 0.4104, 0, 0.6023], ["S", "4g", 0, 0.2573, 0]], "relaxed_in": "r²SCAN+rVV10", "starting_structure": "a calculated one from the Open Quantum Materials Database"}, "ground_state": {"method": "r²SCAN+rVV10", "program": "dft", "energy_above_hull_meV_per_atom": 0, "magnetic_order": "none"}, "run_times": {"this_property": ["r²SCAN+rVV10 single point with band energies, 6 runs (12 atoms, 36 k-points): from 8 s (bands at 65 k-points) to 25 s (bands at 281 k-points) on 16 vCPUs (Intel Xeon), summing to 1.9 min.", "r²SCAN+rVV10 single point with band energies (12 atoms, 36 k-points, bands at 2 k-points): 11 s on 4 vCPUs (Intel Xeon).", "BoltzTraP2, band interpolation and Boltzmann transport (12 atoms, 5 bands, 622 irreducible k-points): 34 s on 4 vCPUs (AMD EPYC).", "Together these used 33 vCPU-minutes."]}}